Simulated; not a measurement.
{"formula": "Ba8Bi4O3", "space_group": "I4/mmm", "property": "Bader charges", "method": {"name": "r²SCAN+rVV10, with Bader's analysis of the density", "program": "our DFT code", "known_error": "In our tests on over 100 crystals, our DFT code's and VASP's mean charges of an element differed by 0.01 e in the median, and by about 0.3 e at most, in perchlorates, where our DFT code's match a calculation with all the electrons."}, "notes": ["Sites are numbered by element in the order of the structure's list, and are given only where an element's atoms differ by 0.05 e or more.", "A Bader charge is not an oxidation state: in a salt it's usually smaller, and in an alloy it also counts how the atoms share the space.", "Our own script averages the atoms' charges, and gives any maximum of the density on a bond between two like atoms of a non-metal or metalloid to those atoms.", "Electrons between the atoms, as in an electride, count as an atom's unless the density has a maximum there.", "The values leave out spin–orbit coupling."], "structure": {"cell": {"a": 5.167, "c": 39.312}, "sites": [["Ba", "4c", 0, 0.5, 0], ["Ba", "4d", 0, 0.5, 0.25], ["Ba", "4e", 0, 0, 0.0824], ["Ba", "4e", 0, 0, 0.3342], ["Bi", "4e", 0, 0, 0.1724], ["Bi", "4e", 0, 0, 0.434], ["O", "2a", 0, 0, 0], ["O", "4e", 0, 0, 0.2723]], "relaxed_in": "r²SCAN+rVV10", "starting_structure": "a calculated one from the Open Quantum Materials Database"}, "values": {"mean_charges_e": {"Ba": 1.33, "Bi": -1.56, "O": -1.46}, "charges_of_unlike_sites_e": {"Ba1": 1.26, "Ba2": 1.43, "Ba3": 1.3, "Ba4": 1.31, "Bi1": -1.42, "Bi2": -1.69}, "mean_basin_volumes_Å3": {"Ba": 29.2, "Bi": 60.0, "O": 17.1}}, "ground_state": {"method": "r²SCAN+rVV10", "program": "our DFT code", "energy_above_hull_meV_per_atom": 96, "magnetic_order": "none"}, "run_times": {"this_property": ["Our DFT code, r²SCAN+rVV10 single point with Bader charges (15 atoms, 200 k-points): 19 s on 16 vCPUs (AMD EPYC)."]}}